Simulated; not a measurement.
{"formula": "Cs7O2Br3", "space_group": "I4/mmm", "property": "spin–orbit splittings at the band edges", "method": {"name": "r²SCAN with spin–orbit coupling", "program": "dft", "known_error": "In our tests on 11 semiconductors with no atom heavier than tellurium, r²SCAN's split-off energies were typically 5% under the measured ones (in Carrier and Wei, arXiv:cond-mat/0403409), while its gaps are usually too narrow, and its spin splittings have had only one test against measurement (Sakano et al., arXiv:1205.3005)."}, "notes": ["The bands, and so the gap, were made self-consistent with spin–orbit coupling, with no atom moved.", "The crystal has an inversion, which with time reversal keeps every level twofold, so no band's spins are split."], "caution": "The crystal's structure or ground state is in some doubt; see the notes after the results.", "values": {"r²SCAN_gap_without_the_coupling_eV": 1.07, "r²SCAN_gap_with_the_coupling_eV": 1.07, "valence_top_at": "Γ", "conduction_bottom_at": "Γ", "valence_spin_splitting_meV": 0, "valence_spin_splitting_coefficient_α_eV_Å": 0, "conduction_spin_splitting_meV": 0, "conduction_spin_splitting_coefficient_α_eV_Å": 0}, "structure": {"cell": {"a": 5.691, "c": 29.108}, "sites": [["Cs", "2a", 0, 0, 0], ["Cs", "4e", 0, 0, 0.1938], ["Cs", "8g", 0, 0.5, 0.0935], ["O", "4e", 0, 0, 0.1013], ["Br", "2b", 0, 0, 0.5], ["Br", "4e", 0, 0, 0.3228]], "relaxed_in": "r²SCAN+rVV10", "starting_structure": "a calculated one from the Alexandria database"}, "ground_state": {"method": "r²SCAN+rVV10", "program": "dft", "energy_above_hull_meV_per_atom": 57, "magnetic_order": "none"}, "notes_on_the_results": {"notes": ["Without the coupling, neither edge is a threefold level that lies clear of the other bands, so no split-off energy is given.", "The remaining notes are on the crystal's structure and ground state.", "At its size, the gap in r²SCAN+rVV10 is typically 20 to 40% too narrow, by our tests, and can be under half the real one."]}, "run_times": {"this_property": ["r²SCAN single point, 2 runs (12 atoms): 8 s (25 k-points) and 16 s (100 k-points) on 4 vCPUs (Intel Xeon).", "r²SCAN single point with band energies, 2 runs (12 atoms, 25 k-points): 8 s (bands at 3 k-points) and 18 s (bands at 26 k-points) on 4 vCPUs (Intel Xeon).", "r²SCAN+SOC single point with band energies (12 atoms, 25 k-points, with a search for the band edges over many further k-points): 22 s on 16 vCPUs (Intel Xeon).", "Together these used 9.2 vCPU-minutes."]}}